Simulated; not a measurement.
{"material": "amorphous SiO₂/largely crystalline HfO₂ with an oxide layer of 75% Y and 25% La", "family": "dipole layers between amorphous silica and largely crystalline hafnia", "design": {"dopant": "Y", "codopant": "La", "share": 25}, "added_cations_1e14_per_cm2": {"La": 1.81, "Y": 5.44}, "method": "Learned potentials made this structure. NEP89 quenched the two films, and PET-MAD relaxed them, and then, with every mass set to 25 u, melted the middle of the stack at 5000 K, held it at 3200 K for 4.5 ps, cooled it to 1400 K in 9 ps and then to 100 K, and relaxed it. r²SCAN at 500 eV (PAW, Γ point, dipole correction) then relaxed it for up to 12 steps, towards 0.12 eV/Å. Atoms tagged 0 stayed where the potentials put them, and those tagged 2 moved as one body. The undoped stacks' and crystalline oxides' values were calculated beforehand in the DFT code, with the same PAW files. A threshold shift is the vacuum step of a blank, which is the same stack with a layer of HfO₂, less this stack's.", "check_against_measurements": "This method missed its check: for six elements, differences between mean shifts were 0.32 V off, where 0.25 was allowed and predicting no change gives 0.44. That supports a large change's direction, and not its size. The other quantities are unchecked. Measured with Y alone, in other stacks: −0.14 V for 0.1 nm of its oxide, and −0.22 V for 0.7 nm (Zheng et al., IEEE Transactions on Electron Devices, 2022).", "limits": "There is no silicon channel, gate metal or fixed charge, and the layer was put at the interface by hand. The potentials have no explicit long-range electrostatics. PET-MAD's energies favour large dipoles more than r²SCAN's do, so it probably exaggerates differences between layers. The slab's free faces can set its gap. The melt's height is fixed by an assumed volume for each oxide, which the added thickness mostly repeats.", "note": "This is one small glass. Its step scatters from glass to glass by 0.6 to 1.2 V, depending on the layer, so only the mean of many is a prediction. A state's shares are as the DFT code divides it among the atoms, and another division would give other shares.", "zero_of_the_shifts": "The blank only adds HfO₂ to HfO₂, which should shift nothing, yet its vacuum step lies 0.26 ± 0.05 V from that of the stack with no layer, for an unknown cause. So the zero of these shifts is unsure by about that much, and those from the blank were mostly more negative than the measured ones.", "threshold_shift_of_all_cells_V": {"mean": -0.357, "standard_error": 0.072, "cells": 128, "mean_from_the_stack_with_no_layer": -0.092}, "r2SCAN": {"vacuum_step_hafnia_less_silica_eV": -1.542, "slab_gap_eV": 4.154, "highest_filled_state_shares": {"O": 0.93, "Si": 0.03, "Hf": 0.03, "Y": 0.01, "La": 0.0}, "lowest_empty_state_shares": {"O": 0.39, "Si": 0.0, "Hf": 0.6, "Y": 0.0, "La": 0.01}, "threshold_shift_V": -0.076, "largest_force_left_eV_per_angstrom": 0.437, "dopants": {"La": {"effective_coordination_number": 5.85, "oxygen_bond_angstrom": 2.479, "share_of_its_oxygens_on_Si": 0.36, "share_of_its_oxygens_on_Hf": 0.82}, "Y": {"effective_coordination_number": 5.17, "oxygen_bond_angstrom": 2.284, "share_of_its_oxygens_on_Si": 0.42, "share_of_its_oxygens_on_Hf": 0.54}}, "Si_O_Si_bridges": 43, "oxygens_on_one_Si": 10, "O_O_bonds": 0}, "structure_from_the_learned_potentials": {"cell_angstrom": [10.5, 10.5, 29.0], "elements": "O O O O Si O Si O O O O O Si O O Si Si Si O Si Si O O O Si O Si O O Si O O O Si O O O O O Si Si O O Si O O O O O Si Si O O O O O O Si Si O Si O O O Si Si O O Si O O Si O O Hf Hf O O O O O O O O O Hf Hf O Hf O Hf Hf Hf Hf O O Hf O Hf O O O O O O O O Hf Hf O Hf Hf Hf O O O Hf O O O O O O Hf O Hf O O O O O O Hf Hf O O O Hf O O O O Hf Hf Y O O O O O O La Y Y O Y O La O O O Y Y O", "tags": "10110000110111101011100100001110110111110001000101110100000011100101001011211212112221121211122221221211121222221122222121121111121221211112221211111111111111111111", "positions_angstrom": [[4.228, 6.254, 10.748], [8.443, 6.073, 7.744], [3.64, 5.322, 13.409], [4.805, 9.526, 11.555], [9.724, 2.888, 8.225], [2.887, 0.908, 7.929], [4.263, 3.494, 6.897], [10.034, 6.24, 5.734], [0.489, 9.6, 10.064], [10.102, 9.588, 12.648], [4.219, 4.968, 6.23], [9.979, 6.662, 9.996], [3.361, 1.862, 9.189], [5.996, 6.164, 12.52], [0.694, 6.811, 12.297], [7.697, 0.242, 5.755], [8.924, 3.379, 10.872], [8.454, 5.959, 6.11], [6.476, 0.958, 11.732], [1.315, 2.645, 11.507], [4.384, 6.291, 12.372], [3.634, 6.554, 8.092], [2.22, 6.694, 5.928], [9.046, 2.268, 9.621], [1.938, 1.7, 6.843], [7.77, 4.581, 5.52], [6.352, 8.117, 6.014], [4.83, 7.526, 5.87], [8.177, 4.778, 10.34], [5.615, 0.129, 10.676], [8.08, 2.902, 12.193], [3.028, 2.708, 6.141], [8.89, 8.775, 8.851], [9.064, 5.589, 9.193], [8.655, 2.882, 7.037], [5.638, 2.624, 13.626], [3.902, 10.179, 14.003], [1.882, 5.314, 10.093], [2.119, 2.233, 10.146], [6.923, 1.966, 12.926], [7.491, 9.409, 8.398], [9.236, 10.458, 5.311], [0.541, 7.594, 7.828], [0.693, 10.089, 11.582], [6.641, 9.567, 5.282], [3.904, 3.24, 8.489], [10.012, 4.357, 8.859], [6.599, 9.881, 9.656], [6.643, 8.289, 7.597], [3.06, 6.403, 9.626], [7.011, 6.747, 13.619], [0.522, 1.207, 11.882], [7.672, 0.173, 7.389], [2.194, 9.714, 12.039], [0.144, 10.117, 7.596], [0.609, 8.67, 5.427], [5.844, 3.1, 6.726], [0.024, 8.908, 8.676], [0.727, 7.261, 6.228], [7.322, 1.73, 5.202], [0.944, 6.553, 10.753], [2.306, 3.123, 12.625], [2.069, 7.633, 10.09], [1.306, 0.767, 5.671], [0.179, 10.134, 5.966], [3.62, 9.344, 12.64], [0.671, 2.4, 7.644], [8.338, 5.859, 13.977], [3.73, 6.478, 6.494], [7.495, 7.1, 5.468], [4.552, 1.094, 9.943], [7.357, 3.101, 6.109], [7.694, 5.165, 19.813], [7.742, 2.395, 18.746], [7.622, 7.058, 23.37], [1.257, 3.598, 19.636], [1.169, 0.245, 17.659], [8.77, 1.808, 23.797], [3.254, 8.773, 16.175], [9.096, 3.56, 21.984], [2.493, 3.483, 18.042], [0.114, 8.917, 20.083], [3.52, 5.305, 23.795], [1.122, 3.556, 21.792], [1.083, 8.808, 23.75], [1.408, 0.037, 19.7], [9.478, 1.939, 17.895], [8.771, 8.806, 23.798], [6.396, 3.558, 19.67], [6.371, 3.56, 21.785], [4.18, 8.573, 17.965], [2.366, 0.14, 15.753], [1.51, 7.163, 19.632], [7.622, 3.558, 23.371], [3.526, 8.812, 23.794], [6.33, 8.81, 23.739], [4.962, 8.81, 22.264], [8.544, 8.301, 15.823], [10.214, 8.809, 22.275], [3.525, 1.809, 23.793], [0.473, 9.609, 15.283], [3.842, 3.558, 21.977], [5.314, 1.875, 20.08], [5.119, 5.259, 20.127], [2.646, 8.917, 19.499], [3.846, 7.059, 21.984], [2.441, 5.298, 19.768], [4.961, 1.81, 22.264], [7.625, 0.057, 23.371], [1.081, 1.81, 23.752], [10.213, 1.809, 22.276], [2.375, 3.557, 23.374], [3.883, 1.961, 18.308], [4.473, 0.052, 18.333], [9.094, 7.062, 21.979], [6.325, 5.309, 23.742], [2.375, 7.058, 23.375], [6.372, 7.057, 21.783], [1.124, 7.061, 21.791], [5.148, 3.581, 18.086], [3.845, 0.061, 21.977], [3.473, 4.951, 16.059], [5.396, 6.668, 17.92], [2.38, 0.058, 23.376], [10.265, 3.918, 18.133], [6.391, 6.827, 19.746], [8.749, 0.076, 17.914], [10.443, 1.781, 19.869], [2.517, 1.76, 19.839], [1.078, 5.313, 23.743], [9.548, 2.41, 15.92], [8.768, 5.311, 23.794], [4.959, 5.308, 22.266], [3.718, 5.15, 18.053], [6.329, 1.811, 23.738], [5.411, 8.59, 19.962], [10.488, 5.353, 20.228], [9.258, 5.666, 18.643], [8.277, 5.476, 16.846], [9.098, 0.058, 21.985], [1.124, 0.057, 21.795], [6.373, 0.058, 21.785], [7.115, 7.23, 16.684], [10.209, 5.312, 22.27], [2.71, 6.666, 15.065], [7.962, 7.501, 18.634], [7.566, 8.233, 13.255], [3.755, 7.736, 13.022], [6.089, 9.027, 16.99], [3.67, 1.594, 16.302], [7.731, 0.987, 13.993], [6.286, 9.719, 14.644], [10.086, 0.88, 14.166], [9.846, 7.735, 13.805], [6.076, 7.043, 14.961], [3.578, 3.169, 14.34], [1.585, 1.543, 14.641], [6.729, 10.498, 19.221], [0.56, 6.235, 15.114], [2.821, 6.968, 17.952], [10.465, 3.608, 11.415], [9.616, 4.649, 15.372], [10.062, 8.998, 17.247], [0.158, 7.037, 18.148]]}, "structure_after_r2SCAN": {"cell_angstrom": [10.5, 10.5, 29.0], "elements": "O O O O Si O Si O O O O O Si O O Si Si Si O Si Si O O O Si O Si O O Si O O O Si O O O O O Si Si O O Si O O O O O Si Si O O O O O O Si Si O Si O O O Si Si O O Si O O Si O O Hf Hf O O O O O O O O O Hf Hf O Hf O Hf Hf Hf Hf O O Hf O Hf O O O O O O O O Hf Hf O Hf Hf Hf O O O Hf O O O O O O Hf O Hf O O O O O O Hf Hf O O O Hf O O O O Hf Hf Y O O O O O O La Y Y O Y O La O O O Y Y O", "tags": "10110000110111101011100100001110110111110001000101110100000011100101001011211212112221121211122221221211121222221122222121121111121221211112221211111111111111111111", "positions_angstrom": [[4.321, 5.86, 10.56], [8.443, 6.073, 7.744], [3.996, 4.924, 13.2], [4.635, 9.223, 11.049], [9.724, 2.888, 8.225], [2.887, 0.908, 7.929], [4.263, 3.494, 6.897], [10.034, 6.24, 5.734], [0.688, 9.528, 9.985], [10.21, 9.334, 12.501], [4.219, 4.968, 6.23], [9.982, 6.603, 9.987], [3.381, 1.865, 9.218], [6.27, 5.92, 12.172], [0.826, 6.208, 12.181], [7.697, 0.242, 5.755], [8.821, 3.244, 10.799], [8.454, 5.959, 6.11], [6.332, 0.47, 11.973], [1.248, 2.558, 11.613], [4.641, 5.931, 12.15], [3.634, 6.554, 8.092], [2.22, 6.694, 5.928], [9.03, 2.188, 9.54], [1.938, 1.7, 6.843], [7.77, 4.581, 5.52], [6.352, 8.117, 6.014], [4.83, 7.526, 5.87], [8.132, 4.684, 10.292], [5.556, 0.001, 10.636], [7.912, 2.629, 11.971], [3.028, 2.708, 6.141], [8.9, 8.801, 8.897], [9.026, 5.554, 9.191], [8.655, 2.882, 7.037], [5.803, 2.365, 13.648], [4.237, 9.79, 13.661], [1.873, 5.118, 9.804], [2.254, 2.265, 10.339], [7.019, 1.634, 12.927], [7.491, 9.409, 8.398], [9.236, 10.458, 5.311], [0.541, 7.594, 7.828], [0.831, 9.904, 11.525], [6.641, 9.567, 5.282], [3.904, 3.24, 8.489], [10.012, 4.357, 8.859], [6.648, 9.956, 9.623], [6.643, 8.289, 7.597], [3.097, 6.212, 9.57], [7.343, 6.432, 13.259], [0.67, 1.01, 11.889], [7.672, 0.173, 7.389], [2.24, 9.373, 12.084], [0.144, 10.117, 7.596], [0.609, 8.67, 5.427], [5.844, 3.1, 6.726], [0.024, 8.908, 8.676], [0.727, 7.261, 6.228], [7.322, 1.73, 5.202], [0.982, 6.281, 10.617], [1.834, 3.192, 12.963], [2.152, 7.409, 10.185], [1.306, 0.767, 5.671], [0.179, 10.134, 5.966], [3.755, 8.954, 12.368], [0.671, 2.4, 7.644], [8.701, 5.573, 13.59], [3.73, 6.478, 6.494], [7.495, 7.1, 5.468], [4.616, 1.155, 9.985], [7.357, 3.101, 6.109], [8.587, 4.627, 19.278], [8.64, 1.845, 18.446], [8.53, 6.517, 22.937], [2.119, 3.066, 19.249], [1.709, -0.192, 17.31], [9.678, 1.267, 23.365], [4.064, 8.378, 15.846], [10.004, 3.018, 21.552], [3.381, 2.963, 17.719], [0.925, 8.36, 19.641], [4.427, 4.764, 23.362], [2.03, 3.014, 21.359], [1.991, 8.266, 23.318], [2.212, -0.481, 19.29], [10.339, 1.4, 17.518], [9.679, 8.265, 23.365], [7.274, 3.031, 19.238], [7.278, 3.019, 21.352], [5.034, 8.062, 17.611], [2.92, -0.369, 15.421], [2.337, 6.622, 19.203], [8.53, 3.017, 22.938], [4.433, 8.271, 23.361], [7.237, 8.268, 23.306], [5.869, 8.269, 21.832], [9.189, 7.837, 15.48], [11.121, 8.268, 21.843], [4.432, 1.268, 23.361], [1.09, 9.041, 15.0], [4.749, 3.017, 21.544], [6.169, 1.36, 19.666], [6.023, 4.738, 19.713], [3.457, 8.416, 19.065], [4.754, 6.518, 21.552], [3.323, 4.8, 19.379], [5.869, 1.269, 21.831], [8.533, -0.484, 22.938], [1.988, 1.269, 23.32], [11.121, 1.268, 21.844], [3.283, 3.016, 22.942], [4.746, 1.443, 17.918], [5.361, -0.451, 17.902], [10.002, 6.52, 21.547], [7.232, 4.768, 23.309], [3.283, 6.517, 22.942], [7.28, 6.516, 21.35], [2.032, 6.52, 21.358], [6.023, 3.056, 17.646], [4.752, -0.48, 21.545], [4.048, 4.45, 15.769], [6.256, 6.094, 17.532], [3.287, -0.483, 22.943], [11.174, 3.307, 17.787], [7.315, 6.296, 19.304], [9.445, -0.399, 17.391], [11.3, 1.242, 19.552], [3.379, 1.17, 19.412], [1.985, 4.772, 23.31], [10.164, 2.058, 15.608], [9.675, 4.77, 23.361], [5.866, 4.767, 21.834], [4.581, 4.632, 17.717], [7.237, 1.27, 23.305], [6.267, 8.037, 19.55], [11.356, 4.857, 19.778], [10.155, 5.052, 18.08], [9.147, 4.924, 16.307], [10.005, -0.483, 21.552], [2.031, -0.484, 21.362], [7.28, -0.484, 21.352], [7.871, 6.58, 16.198], [11.117, 4.77, 21.837], [3.236, 6.264, 14.973], [8.84, 6.966, 18.122], [7.834, 7.949, 12.98], [3.991, 7.374, 12.772], [6.875, 8.451, 16.658], [4.249, 1.051, 15.985], [7.998, 0.741, 13.903], [6.578, 9.307, 14.455], [10.47, 0.441, 14.157], [10.265, 7.446, 13.589], [6.504, 6.584, 14.681], [3.792, 2.811, 14.267], [2.064, 1.042, 14.418], [7.561, 9.99, 18.812], [1.1, 5.842, 14.854], [3.673, 6.456, 17.517], [10.335, 3.412, 11.429], [10.305, 4.213, 14.474], [10.679, 8.402, 16.985], [1.036, 6.467, 17.692]]}, "run_times": ["melt and quench of 2 cells with the learned potential PET-MAD, 64 runs (164 atoms): 2,254 to 5,238 s each on 4 vCPUs (AMD EPYC, Intel Xeon).", "r²SCAN relaxation, 128 runs (164 atoms): 128 to 759 s each on 16 vCPUs (AMD EPYC, Intel Xeon).", "HSE06 single point, 4 runs (164 atoms): 476 to 512 s each on 16 vCPUs (AMD EPYC)."]}